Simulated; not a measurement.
{"formula": "KH", "space_group": "Fm-3m", "property": "relaxed structure and ground state", "method": {"name": "r²SCAN", "program": "VASP 6.6.1", "in_general": "The crystal is relaxed with density functional theory in VASP, a plane-wave PAW code, using r²SCAN, a meta-GGA functional, with spin. DFT starts from a learned potential's guess (PET-MAD or PET-OMat) where that lies near the starting structure, and from the starting structure too where the guess goes far. A few collinear magnetic orders are tried wherever a moment survives, and the relaxation keeps the starting symmetry unless such an order lowers it. All this is at 0 K, for perfectly ordered crystals, without zero-point energy, spin–orbit coupling, a Hubbard U or long-range dispersion forces. VASP gives the energies, forces and stresses, and our own optimiser moves the atoms and the cell, with the stress corrected for the finite cutoff."}, "structure": {"cell": {"a": 5.654}, "sites": [["K", "4a", 0, 0, 0], ["H", "4b", 0.5, 0.5, 0.5]], "relaxed_in": "r²SCAN", "starting_structure": "a measured one from the Crystallography Open Database", "before_relaxation": {"space_group": "Fm-3m", "cell": {"a": 5.7}, "sites": [["K", "4a", 0, 0, 0], ["H", "4b", 0.5, 0.5, 0.5]]}}, "values": {"volume_Å3_per_atom": 22.6, "density_g_per_cm3": 1.47, "formation_energy_eV_per_atom": -0.295, "cohesive_energy_eV_per_atom": 1.89, "band_gap_eV": 3.89, "least_direct_gap_eV": 3.89, "magnetic_order": "none"}, "measured": ["Measured at an unlisted temperature: a = 5.700 Å (Wyckoff, Crystal Structures, volume 1, 1963; COD 9008653). The relaxed volume is 2.4% smaller."], "notes_on_the_results": {"notes": ["Relaxed KH: space group Fm-3m, 2 atoms in the primitive cell, 22.60 Å³ per atom, 1.47 g/cm³", "Neighbours: K has 6 H at 2.83 Å [KH₆ octahedron]. H has 6 K at 2.83 Å. The shortest K–K distance is 4.00 Å.", "Formation energy: −0.295 eV per atom, from bcc K (space group Im-3m) and H₂ molecules.", "Cohesive energy: 1.89 eV per atom, from free atoms. The elements' own are K 0.85, H 2.33.", "Magnetism: no moments survive from a start with parallel spins.", "Band gap (r²SCAN): 3.89 eV, direct, at L."]}, "run_times": {"this_calculation": ["VASP, r²SCAN single point (2 atoms, 5×5×5 k-mesh, spin-polarised, light settings): 17 s on 4 vCPUs (AMD EPYC).", "The learned potential PET-OMat, finite-difference Hessian to precondition DFT's relaxation, 2 runs (2 atoms): 7 to 10 s each on 4 vCPUs (Intel Xeon).", "VASP, r²SCAN relaxation, 2 runs (2 atoms, 3 steps): 23 s (5×5×5 k-mesh) and 37 s (432 k-points) on 4 vCPUs (Intel Xeon).", "VASP, r²SCAN single point with band energies (2 atoms, 6×6×6 k-mesh, bands at 104 k-points): 25 s on 4 vCPUs (Intel Xeon).", "Together these used 7.9 vCPU-minutes."]}}